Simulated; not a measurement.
{"formula": "Ag4OF2", "space_group": "I4/mmm", "property": "electric field gradients and quadrupole couplings", "method": {"name": "r²SCAN", "program": "dft", "known_error": "In our tests on 74 crystals, 83 quadrupole couplings of various elements lay typically 10% from the measured ones, and within 25% four times in five, though small ones can be far off."}, "notes": ["The gradients are for atoms at rest. Vzz is the tensor's principal value of largest size. A coupling is the size of eQVzz/h, for the isotope's tabulated quadrupole moment Q (Stone, IAEA, INDC(NDS)-0833, 2021). A site's number counts its element's sites in the structure's order.", "The remaining notes are on the crystal's structure and ground state.", "r²SCAN puts Cu's and Ag's filled d levels too high, so such a compound's gap is typically 1 to 2 eV too narrow, and can close."], "caution": "Some of these results are doubtful; see the notes after them.", "structure": {"cell": {"a": 4.446, "c": 11.462}, "sites": [["Ag", "4c", 0, 0.5, 0], ["Ag", "4e", 0, 0, 0.1879], ["O", "2a", 0, 0, 0], ["F", "4e", 0, 0, 0.3698]], "relaxed_in": "r²SCAN", "starting_structure": "a calculated one from the Alexandria database"}, "values": {"sites": {"Ag1": {"Vzz_1e21_V_per_m2": 9.77, "asymmetry": 0.97}, "Ag2": {"Vzz_1e21_V_per_m2": -15.0, "asymmetry": 0.0}, "O": {"Vzz_1e21_V_per_m2": 2.24, "asymmetry": 0.0, "Vzz_axis": "along c (towards a neighbouring Ag)", "isotope": "17O", "quadrupole_coupling_size_MHz": 1.38, "highest_NQR_line_MHz": 0.415}, "F": {"Vzz_1e21_V_per_m2": 7.75, "asymmetry": 0.0}}}, "ground_state": {"method": "r²SCAN", "program": "dft", "energy_above_hull_meV_per_atom": 86, "magnetic_order": "none"}, "notes_on_the_results": {"notes": ["By Löwdin's projections, O's p orbital along the axis of Vzz holds 1.68 electrons, and the two across it 1.73 each on average. These counts move charge from anions to cations, so they compare only between sites with like neighbours, and to about 0.03 electron. In our tests an imbalance of under 0.2 electron followed the gradient poorly.", "At Ag1, Ag2 and F, a coarser mesh of k-points may change the gradient by up to a quarter, or by 0.04 × 10²¹ V/m² where it is small.", "Where the asymmetry is near 1, Vzz's sign and axis say little."]}, "run_times": {"this_property": ["r²SCAN single point with electric field gradients (7 atoms, 3,888 k-points): 10 s on 16 vCPUs (AMD EPYC).", "r²SCAN single point with electric field gradients (7 atoms, 1,600 k-points): 15 s on 4 vCPUs (AMD EPYC).", "r²SCAN single point (7 atoms, 864 k-points): 17 s on 4 vCPUs (AMD EPYC).", "Together these used 4.8 vCPU-minutes."]}}